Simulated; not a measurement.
{"formula": "MnFe", "space_group": "Cm", "property": "orbital make-up of the electronic states", "method": {"name": "r²SCAN, with Löwdin's projections of the states", "program": "our DFT code", "known_error": "In our tests on 61 crystals, our DFT code and VASP agreed within 0.05 eV on a centre and 1 point on a share nine times in ten, but another choice of orbitals often changes a share by 10 to 60% of itself, and typically moves a centre by 0.1 eV, or by 0.3 for an early metal's d and 0.7 for a metal's p."}, "notes": ["Our DFT code projects the states on free atoms' orbitals, made orthogonal by Löwdin's method, and our own script averages over energy, so counts and shares are approximate.", "A shell's centre is the mean energy of the middle 80% of its filled states, over all its element's atoms, and its marks are the means around their 10% and 90% points. Its count includes its share of the bonds, so a formally empty shell has one too.", "Energies are from the Fermi level, and states are counted down to −12 eV. A shell may have gaps between its marks, so its centre is a mean and needn't be a level. Weight in a distant band can pull a mark far out, and the centre too.", "Densities of states are of both spins, and are converged to about 5%, except beside narrow peaks and in dips. Those at the Fermi level are averaged over about 0.1 eV, so beside a steep edge they take in its tail.", "The rest of the states lies in shells that aren't named, such as most elements' outer s, or in no orbital, as between the atoms. Most metals' empty p shells aren't projected on, so their neighbours' counts and shares take in part of that weight.", "The remaining notes are on the crystal's structure and ground state.", "r²SCAN puts the magnetic metals Cr, Fe and Co too low in energy beside many of their compounds, so one that has been made can seem unstable, most of all where that element is among its competing phases.", "r²SCAN can give a metal moments that are too large, or that the real one lacks, and can choose the wrong order.", "r²SCAN's large moments on Mn made several metals' volumes over 5% too large in our tests."], "caution": "The crystal's structure or ground state is in some doubt; see the notes after the results.", "structure": {"cell": {"a": 9.121, "b": 2.976, "c": 5.923, "beta": 108.93}, "sites": [["Mn", "2a", 0, 0, 0], ["Mn", "2a", -0.0078, 0, 0.503], ["Mn", "2a", 0.3318, 0, 0.1681], ["Fe", "2a", 0.32, 0, 0.6641], ["Fe", "2a", 0.6657, 0, 0.3469], ["Fe", "2a", 0.6673, 0, 0.8258]], "relaxed_in": "r²SCAN", "starting_structure": "a calculated one from the Alexandria database"}, "values": {"filled_shells": {"Mn 3d": {"electrons_per_atom": 5.7, "centre_eV": -2.66, "lower_mark_eV": -4.4, "upper_mark_eV": -0.9}, "Fe 3d": {"electrons_per_atom": 6.8, "centre_eV": -2.48, "lower_mark_eV": -4.5, "upper_mark_eV": -0.7}}, "states_at_the_fermi_level_per_eV_per_atom": 0.66, "mean_states_per_eV_per_atom_in_ranges_from_the_fermi_level": {"−1.5 to 0 eV": 1.22, "−0.3 to 0 eV": 0.73, "0 to 0.3 eV": 0.64, "0 to 1.5 eV": 0.78}, "shares_at_the_fermi_level_percent": {"Fe 3d": 52, "Mn 3d": 31, "the rest": 17}, "states_at_the_fermi_level_per_eV_per_atom_of_its_element": {"Mn 3d": 0.42, "Fe 3d": 0.69}}, "ground_state": {"method": "r²SCAN", "program": "our DFT code", "energy_above_hull_meV_per_atom": 64, "magnetic_order": "antiferromagnetic"}, "notes_on_the_results": {"notes": ["Within 1.5 eV of the Fermi level the density of states, per eV and atom and averaged over about 0.1 eV, is highest (2.10) at the lower end of that range. Within 1.5 eV of the Fermi level it is lowest (0.61) at +0.15 eV.", "The remaining notes are on the crystal's structure and ground state.", "The crystal's relaxation moved far from the starting structure."]}, "run_times": {"this_property": ["Our DFT code, r²SCAN single point with density of states (12 atoms, 336 k-points, 2,112-point k-mesh for the density of states, spin-polarised): 3.5 min on 16 vCPUs (AMD EPYC)."]}}